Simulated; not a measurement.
{"formula": "KP", "space_group": "P2_12_12_1", "property": "Raman spectrum", "method": {"name": "harmonic modes at Γ, from force constants by displacements in r²SCAN+rVV10, and Born charges and Raman tensors by perturbation theory in r²SCAN, with Placzek's formula for a powder's areas at 532 nm and 300 K, off resonance", "program": "The DFT code, with our own scripts for the modes, their symmetries and their areas", "known_error": "In our tests on 40 insulators, half of 110 measured Raman lines were met within 1.4%, and nine in ten within 7%; the line of largest area was the one that is measured strongest in 8 of 10 crystals (whose spectra we took from memory), and no efficiency was set against a measured one."}, "notes": ["Strongest means of largest area. Widths aren't calculated, and a narrow line may stand taller.", "Only a few kinds of bond are examined in naming a mode's motion, so it may also stretch others.", "Polar modes are given at their transverse frequencies, with only the Raman area that is scattered within about 15 cm⁻¹ of those. Their longitudinal and oblique waves scatter at other frequencies, and are left out of the lines, the total and the shares.", "Stability away from Γ wasn't calculated.", "The remaining notes are on the crystal's structure and ground state.", "The gap in r²SCAN+rVV10 is typically 20 to 30% too narrow, by our tests."], "caution": "Some of these results are doubtful; see the notes after them.", "structure": {"cell": {"a": 6.002, "b": 6.465, "c": 11.217}, "sites": [["K", "4a", 0.0995, 0.1185, 0.4146], ["K", "4a", 0.1697, 0.3409, 0.7782], ["P", "4a", 0.0932, 0.5796, 0.5278], ["P", "4a", 0.1705, 0.186, 0.1032]], "relaxed_in": "r²SCAN+rVV10", "starting_structure": "a measured one from the Crystallography Open Database"}, "values": {"lines_allowed_by_symmetry": 45, "strongest_line_cm-1": 143, "strongest_line_percent_of_area": 21, "strongest_line_efficiency_1e-9_per_cm_per_sr": 150, "total_efficiency_1e-9_per_cm_per_sr": 750, "lines": [{"frequency_cm-1": 41, "symmetry": "B1", "area_percent_of_strongest": null, "kinetic_energy_and_motion": "K 54%, P 46%"}, {"frequency_cm-1": 49, "symmetry": "A", "area_percent_of_strongest": null, "kinetic_energy_and_motion": "K 91%"}, {"frequency_cm-1": 63, "symmetry": "B2", "area_percent_of_strongest": "<1", "kinetic_energy_and_motion": "K 81%, P 19%"}, {"frequency_cm-1": 70, "symmetry": "A", "area_percent_of_strongest": 16, "kinetic_energy_and_motion": "P 52%, K 48%"}, {"frequency_cm-1": 75, "symmetry": "B3", "area_percent_of_strongest": "<1", "kinetic_energy_and_motion": "K 88%"}, {"frequency_cm-1": 93, "symmetry": "B2", "area_percent_of_strongest": "<1", "kinetic_energy_and_motion": "K 87%"}, {"frequency_cm-1": 94, "symmetry": "B1", "area_percent_of_strongest": 1, "kinetic_energy_and_motion": "K 92%"}, {"frequency_cm-1": 95, "symmetry": "A", "area_percent_of_strongest": 28, "kinetic_energy_and_motion": "K 86%"}, {"frequency_cm-1": 101, "symmetry": "A", "area_percent_of_strongest": 2, "kinetic_energy_and_motion": "K 80%, P 20%"}, {"frequency_cm-1": 104, "symmetry": "B3", "area_percent_of_strongest": 7, "kinetic_energy_and_motion": "K 62%, P 38%"}, {"frequency_cm-1": 108, "symmetry": "B3", "area_percent_of_strongest": 5, "kinetic_energy_and_motion": "K 78%, P 22%"}, {"frequency_cm-1": 109, "symmetry": "B1", "area_percent_of_strongest": 13, "kinetic_energy_and_motion": "K 83%, P 17%"}, {"frequency_cm-1": 110, "symmetry": "A", "area_percent_of_strongest": 5, "kinetic_energy_and_motion": "K 74%, P 26%"}, {"frequency_cm-1": 113, "symmetry": "B2", "area_percent_of_strongest": 5, "kinetic_energy_and_motion": "K 94%"}, {"frequency_cm-1": 123, "symmetry": "B1", "area_percent_of_strongest": 2, "kinetic_energy_and_motion": "K 93%"}, {"frequency_cm-1": 128, "symmetry": "B2", "area_percent_of_strongest": 2, "kinetic_energy_and_motion": "K 80%, P 20%"}, {"frequency_cm-1": 131, "symmetry": "B3", "area_percent_of_strongest": 2, "kinetic_energy_and_motion": "K 93%"}, {"frequency_cm-1": 136, "symmetry": "A", "area_percent_of_strongest": 32, "kinetic_energy_and_motion": "K 78%, P 22%"}, {"frequency_cm-1": 137, "symmetry": "B2", "area_percent_of_strongest": 3, "kinetic_energy_and_motion": "K 88%"}, {"frequency_cm-1": 141, "symmetry": "B3", "area_percent_of_strongest": 3, "kinetic_energy_and_motion": "K 84%, P 16%"}, {"frequency_cm-1": 143, "symmetry": "A", "area_percent_of_strongest": 100, "kinetic_energy_and_motion": "K 86%"}, {"frequency_cm-1": 144, "symmetry": "B1", "area_percent_of_strongest": 8, "kinetic_energy_and_motion": "K 92%"}, {"frequency_cm-1": 154, "symmetry": "B1", "area_percent_of_strongest": "<1", "kinetic_energy_and_motion": "K 56%, P 44%"}, {"frequency_cm-1": 157, "symmetry": "B2", "area_percent_of_strongest": "<1", "kinetic_energy_and_motion": "P 63%, K 37%"}, {"frequency_cm-1": 161, "symmetry": "B2", "area_percent_of_strongest": 3, "kinetic_energy_and_motion": "K 57%, P 43%"}, {"frequency_cm-1": 161, "symmetry": "B3", "area_percent_of_strongest": 6, "kinetic_energy_and_motion": "K 93%"}, {"frequency_cm-1": 170, "symmetry": "B1", "area_percent_of_strongest": 4, "kinetic_energy_and_motion": "K 55%, P 45%"}, {"frequency_cm-1": 186, "symmetry": "B3", "area_percent_of_strongest": 7, "kinetic_energy_and_motion": "P 72%, K 28%"}, {"frequency_cm-1": 190, "symmetry": "A", "area_percent_of_strongest": 10, "kinetic_energy_and_motion": "P 60%, K 40%"}, {"frequency_cm-1": 212, "symmetry": "A", "area_percent_of_strongest": 2, "kinetic_energy_and_motion": "P 92%"}, {"frequency_cm-1": 214, "symmetry": "B3", "area_percent_of_strongest": 8, "kinetic_energy_and_motion": "P 85%, K 15%"}, {"frequency_cm-1": 240, "symmetry": "B2", "area_percent_of_strongest": 13, "kinetic_energy_and_motion": "P 94%"}, {"frequency_cm-1": 240, "symmetry": "B1", "area_percent_of_strongest": 3, "kinetic_energy_and_motion": "P 93%"}, {"frequency_cm-1": 244, "symmetry": "B1", "area_percent_of_strongest": 15, "kinetic_energy_and_motion": "P 90%"}, {"frequency_cm-1": 248, "symmetry": "B2", "area_percent_of_strongest": 17, "kinetic_energy_and_motion": "P 89%"}, {"frequency_cm-1": 253, "symmetry": "B3", "area_percent_of_strongest": 23, "kinetic_energy_and_motion": "P 99%"}, {"frequency_cm-1": 258, "symmetry": "A", "area_percent_of_strongest": 77, "kinetic_energy_and_motion": "P 94%"}, {"frequency_cm-1": 334, "symmetry": "B3", "area_percent_of_strongest": 10, "kinetic_energy_and_motion": "P 99%; stretches P–P"}, {"frequency_cm-1": 335, "symmetry": "A", "area_percent_of_strongest": 17, "kinetic_energy_and_motion": "P 99%; stretches P–P"}, {"frequency_cm-1": 356, "symmetry": "B3", "area_percent_of_strongest": "<1", "kinetic_energy_and_motion": "P 99%; stretches P–P"}, {"frequency_cm-1": 357, "symmetry": "A", "area_percent_of_strongest": 25, "kinetic_energy_and_motion": "P 99%; stretches P–P"}, {"frequency_cm-1": 357, "symmetry": "B2", "area_percent_of_strongest": 5, "kinetic_energy_and_motion": "P 99%; stretches P–P"}, {"frequency_cm-1": 359, "symmetry": "B1", "area_percent_of_strongest": 2, "kinetic_energy_and_motion": "P 99%; stretches P–P"}, {"frequency_cm-1": 373, "symmetry": "B1", "area_percent_of_strongest": "<1", "kinetic_energy_and_motion": "P 99%; stretches P–P"}, {"frequency_cm-1": 373, "symmetry": "B2", "area_percent_of_strongest": 1, "kinetic_energy_and_motion": "P 99%; stretches P–P"}], "optical_modes_by_where_symmetry_allows_them": {"Raman": "12A", "Raman and infrared": "11B1 + 11B2 + 11B3"}, "mean_electronic_permittivity": 5.71}, "ground_state": {"method": "r²SCAN+rVV10", "program": "dft", "energy_above_hull_meV_per_atom": 0, "magnetic_order": "none"}, "notes_on_the_results": {"notes": ["Its lines under 50 cm⁻¹ aren't counted among the strongest, in the shares or in the efficiencies. They lie close to the laser's own line, and their areas go nearly as the inverse square of an unsure frequency. As calculated, and in percent of the strongest line above 50 cm⁻¹, those areas are 1 at 41 and 15 at 49 cm⁻¹.", "The line at 258 cm⁻¹ is 77% as strong as the strongest, so the calculation's error could make them change places.", "In the vibration at 143 cm⁻¹, with the largest move of an atom taken as 0.1 Å, the first-order changes of length include −0.09 to +0.11 Å for K–P (3.17 to 3.78 Å long, and changing most at 3.78).", "For the three strongest lines above 50 cm⁻¹, the sites with at least 15% of the kinetic energy are: K2 (73%) in the A line at 143 cm⁻¹; P2 (57%) and P1 (37%) in the A line at 258 cm⁻¹; K1 (73%) and P2 (16%) in the A line at 136 cm⁻¹. An element's sites are numbered in the structure's order.", "With a least direct gap of only 1.37 eV in r²SCAN+rVV10, the Raman strengths are rough, and in our test a gap of 1.2 eV gave ZnO the wrong strongest line. They grow fast as a gap narrows, so any error in the gap shows in them, and a laser of 2.33 eV that is near the real gap, or above it, gives other strengths, by resonance.", "The remaining notes are on the crystal's structure and ground state.", "Only estimates put some other structures of this formula higher, so one may still be lower. They rest partly on stored DFT results in the DFT code's r²SCAN, shifted by a fit to the scale of the DFT code's r²SCAN+rVV10, and partly on a structure that a learned potential relaxed, and DFT didn't."]}, "run_times": {"this_property": ["r²SCAN+rVV10 finite-difference Γ-point phonons with their ground state (16 atoms, 75 k-points): 3.2 min on 16 vCPUs (Intel Xeon).", "r²SCAN DFPT permittivity and Born charges with their ground state (16 atoms, 75 k-points, further k-points of its own for the field's response): 45 s on 16 vCPUs (AMD EPYC).", "r²SCAN DFPT Raman tensors and χ⁽²⁾ with their ground state (16 atoms, 32 k-points, 196-point k-mesh for the density and further k-points of its own for the field's response): 9.4 min on 16 vCPUs (Intel Xeon).", "Together these used 3.6 vCPU-hours."]}}